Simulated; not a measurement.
{"formula": "Pd3Sn", "space_group": "Pm-3m", "property": "lattice thermal conductivity", "of": {"temperature_K": 600}, "method": {"name": "the phonons' Boltzmann equation with three-phonon, four-phonon and isotope scattering but none by electrons, and wave-like tunnelling between branches, on forces from r²SCAN", "program": "The DFT code, phono3py 4.13 and FourPhonon 1.3, with our own scripts for the force constants", "known_error": "In our tests near 300 K, some in PBEsol, crystals that were too anharmonic for this method or had imaginary modes came out at 0.3 to 4 times the measured value."}, "notes": ["In r²SCAN the crystal has no gap, or one of under 0.1 eV. Heat that electrons carry, which is most of a good metal's, is left out, and so is their scattering of phonons. In our test, InAs, InSb and black phosphorus, whose calculated gaps are under 0.1 eV, came within 13% of their measured conductivities. Cu, TiC and θ-TaN came within 15% of the lattice's part in published calculations that have that scattering, but W was 4 times as high. Al was about 2 to 3.5 times as high as published even without it.", "The supercells' electrons are smeared by 0.2 eV, which weakens any anomaly that comes from the Fermi surface.", "Wavevectors q are in the reciprocal axes of the conventional cell.", "The values leave out spin–orbit coupling."], "caution": "Some of these results are doubtful; see the notes after them.", "structure": {"cell": {"a": 4.002}, "sites": [["Pd", "3c", 0, 0.5, 0.5], ["Sn", "1a", 0, 0, 0]], "relaxed_in": "r²SCAN", "starting_structure": "a measured one from the Crystallography Open Database"}, "values": {"conductivity_W_per_m_K": null}, "ground_state": {"method": "r²SCAN", "program": "dft", "energy_above_hull_meV_per_atom": 0, "magnetic_order": "none"}, "notes_on_the_results": {"notes": ["The conductivity isn't settled, since at 600 K the calculated widths of its phonons are on average 8.7% of their frequencies, and we trust this perturbation theory only up to 8%. The fitted force constants give no imaginary phonon.", "The solution itself came to 1.76 W/(m K), as a mean over directions. That and the figures below may be far off, and count as no values. In our tests, crystals that were too anharmonic mostly came out at 0.4 to 0.9 times their measured conductivities, but CuI at 4 times. The force constants were fitted to the forces in 72 randomly displaced supercells, without the long-range forces of Born charges, which need a gap.", "The heat capacity is 2.56 MJ/(m³ K). In displacements as large as classical thermal motion's, the cubic forces are 27% of the harmonic ones. The strongest bonds set that figure, which says little of a loosely held atom. Over all the modes, most of which carry little heat, the phonons' widths are on average 8.7% of their frequencies. Four-phonon collisions make 19% of the scattering of those that carry the heat.", "Half of the heat is carried by phonons below 73 cm⁻¹, and nine tenths below 141, in a spectrum that reaches 208. Half is carried by free paths of over 2.1 nm, in modes that hold 4.6% of the heat capacity. Half is carried by phonons that are faster than 2.0 km/s, and half by those that live longer than 1.0 ps. These medians follow whichever modes still carry the heat, so more scattering can raise them.", "By frequency, in steps of 20 cm⁻¹ from zero, the shares of the heat are 5, 18, 17, 15, 14, 11, 10 and 6%, with 4% above 160. By branch, counted from the lowest at each wavevector, the first 6 carry 17, 18, 30, 4, 5 and 6%, and the other 6 together 19%.", "These are the 8 modes with the largest shares of the heat on this mesh of 3,375 wavevectors, each with its number of equivalent wavevectors, its frequency, speed and lifetime, and their joint share: branch 3 at q = (1/15, 0, 0), ×6, 24 cm⁻¹, 4.4 km/s, 19 ps, 5.2%; branch 3 at q = (1/15, 1/15, 0), ×12, 36 cm⁻¹, 4.5 km/s, 8.2 ps, 4.1%; branch 3 at q = (2/15, 1/15, 0), ×24, 55 cm⁻¹, 4.2 km/s, 4.1 ps, 2.9%; branch 3 at q = (1/15, 1/15, 1/15), ×8, 45 cm⁻¹, 4.6 km/s, 6.2 ps, 1.9%; branch 3 at q = (2/15, 1/15, 1/15), ×24, 62 cm⁻¹, 4.3 km/s, 2.7 ps, 1.9%; branch 1 at q = (1/15, 1/15, 0), ×12, 16 cm⁻¹, 1.9 km/s, 17 ps, 1.6%; branch 2 at q = (1/15, 1/15, 0), ×12, 20 cm⁻¹, 2.5 km/s, 8.3 ps, 1.2%; branch 1 at q = (2/15, 1/15, 0), ×24, 26 cm⁻¹, 2.2 km/s, 6.2 ps, 1.2%. The modes nearest Γ also stand for the longer waves that the mesh misses, so their shares, and those of the lowest frequencies, depend on the mesh. The four-phonon rates are sampled at random, so the lifetime and share of a mode that is scattered mostly that way can be far off.", "It would be 23% higher without four-phonon scattering, the same with one isotope of each element, and 3% lower by relaxation times, which treat every collision as resisting the flow. Tunnelling between modes gives 16% of it, or 0.27 W/(m K), which is left out of the shares of the heat above. Tunnelling isn't calculated again for any figure in grains, with one isotope or without four-phonon scattering. Our own correction for the longest sound waves, which phono3py's mesh samples poorly, gives 6% of the conductivity. In grains of 100 nm, whose walls scatter every phonon, it is 1.62 W/(m K), or 92% as much.", "At 600 K its phonons are strongly damped. Heat then also shifts their frequencies, which is left out, and can change the value by a third or more.", "A separate calculation of its harmonic spectrum, by frozen waves, found no imaginary mode at its own wavevectors.", "The remaining notes are on the crystal's structure and ground state.", "Learned potentials relaxed some other structures of this formula and put them higher, and DFT didn't calculate them, so one may still be lower.", "Spin–orbit coupling takes the ground state's density of states at the Fermi level from 0.21 to 0.16 per eV per atom."]}, "run_times": {"this_property": ["Drawing of randomly displaced supercells: 1 s on 4 vCPUs (Intel Xeon).", "r²SCAN single point, 68 runs: from 12 s (20 atoms, 60 k-points) to 2.1 min (32 atoms, 80 k-points) on 16 vCPUs, summing to 54 min.", "r²SCAN single point, 8 runs (16 atoms): from 37 s (4×4×4 k-mesh) to 68 s (75 k-points) on 4 vCPUs, summing to 6.8 min.", "phono3py and FourPhonon, phonon Boltzmann transport with three-phonon scattering and randomly sampled four-phonon processes, after a fit of force constants to given forces (4 atoms, 3,375 three-phonon q-points): 91 s on 16 vCPUs (Intel Xeon).", "Together these used 15 vCPU-hours."]}}